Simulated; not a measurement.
{"formula": "K2HgIn2I6", "space_group": "P-1", "property": "Bader charges", "method": {"name": "r²SCAN+rVV10, with Bader's analysis of the density", "program": "our DFT code", "known_error": "In our tests on over 100 crystals, our DFT code's and VASP's mean charges of an element differed by 0.01 e in the median, and by about 0.3 e at most, in perchlorates, where our DFT code's match a calculation with all the electrons."}, "notes": ["A Bader charge is not an oxidation state: in a salt it's usually smaller, and in an alloy it also counts how the atoms share the space.", "Our own script averages the atoms' charges, and gives any maximum of the density on a bond between two like atoms of a non-metal or metalloid to those atoms.", "The values leave out spin–orbit coupling.", "The remaining notes are on the crystal's structure and ground state.", "The gap of a halide in r²SCAN+rVV10 is typically 25 to 35% too narrow, by our tests."], "structure": {"cell": {"a": 6.636, "b": 8.805, "c": 9.709, "alpha": 94.93, "beta": 106.59, "gamma": 111.35}, "sites": [["K", "2i", 0.2273, 0.3385, 0.669], ["Hg", "1a", 0, 0, 0], ["In", "2i", 0.1145, 0.8109, 0.8289], ["I", "2i", 0.2076, 0.5091, 0.344], ["I", "2i", 0.2972, 0.9542, 0.6193], ["I", "2i", 0.4601, 0.7012, 0.9629]], "relaxed_in": "r²SCAN+rVV10", "starting_structure": "a calculated one from the Alexandria database"}, "values": {"mean_charges_e": {"K": 0.85, "Hg": -0.05, "In": 0.91, "I": -0.58}, "mean_basin_volumes_Å3": {"K": 23.3, "Hg": 38.1, "In": 25.2, "I": 54.2}}, "ground_state": {"method": "r²SCAN+rVV10", "program": "our DFT code", "energy_above_hull_meV_per_atom": 48, "magnetic_order": "none"}, "notes_on_the_results": {"notes": ["The basins leave out 7% of the cell, where the density is under 0.001 electrons per bohr³."]}, "run_times": {"this_property": ["Our DFT code, r²SCAN+rVV10 single point with Bader charges (11 atoms, 96 k-points): 35 s on 16 vCPUs (Intel Xeon)."]}}